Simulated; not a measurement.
{"formula": "Rb2Se2", "space_group": "P-62m", "property": "Pockels effect", "method": {"name": "r²SCAN perturbation theory for χ⁽²⁾, the Raman tensors and the Born charges, and r²SCAN+rVV10 finite displacements for the vibrations at Γ, in a clamped cell at 0 K and at low optical frequency", "program": "The DFT code, with our own scripts for combining those by Veithen, Gonze and Ghosez's formula", "known_error": "In our tests on three crystals whose gaps in r²SCAN are under 1.5 eV, CdSe's r was 0.9 times the measured one, GaAs's 1.4 times, and CuCl's had the wrong sign."}, "notes": ["r is in Voigt's notation, with x along a and z along c. Symmetry gives the entries that aren't listed, and all change sign in the inverted crystal.", "Each largest value is over all polarisations of the light and directions of the field. The field's sense, which isn't given, is the one that makes r positive, and its parts' signs follow that.", "A field E changes the refractive index n by −n³rE/2.", "The remaining notes are on the crystal's structure and ground state.", "A real form can lie above another if it is made at high pressure or temperature. DFT can also misrank two forms, as r²SCAN puts rutile above anatase, and hcp Co above bcc.", "The gap in r²SCAN+rVV10 is typically 20 to 30% too narrow, by our tests."], "structure": {"cell": {"a": 9.272, "c": 6.145}, "sites": [["Rb", "3f", 0.3134, 0, 0], ["Rb", "3g", 0.6479, 0, 0.5], ["Se", "2e", 0, 0, 0.3045], ["Se", "4h", "1/3", "2/3", 0.1969]], "relaxed_in": "r²SCAN+rVV10", "starting_structure": "a calculated one from the Materials Project"}, "values": {"largest_r_pm_per_V": 0.41, "largest_n3r_pm_per_V": 2.05, "largest_n3r_over_the_permittivity_along_the_field_pm_per_V": 0.44, "of_the_largest_r": {"light_polarised": "along a", "field": "along a", "electrons_part_pm_per_V": 0.16, "ions_part_pm_per_V": 0.25, "clamped_permittivity_along_the_field": 4.64, "vibrations_that_give_most": [{"frequency_cm-1": 79, "part_pm_per_V": 0.53, "kinetic_energy": "93% on Rb"}, {"frequency_cm-1": 112, "part_pm_per_V": -0.22, "kinetic_energy": "54% on Rb and 46% on Se"}, {"frequency_cm-1": 109, "part_pm_per_V": -0.12, "kinetic_energy": "51% on Rb and 49% on Se"}]}, "r_pm_per_V": {"r11": -0.41}, "electrons_parts_pm_per_V": {"r11": -0.16}, "ions_parts_pm_per_V": {"r11": -0.25}, "refractive_indices_for_light_polarised": {"across c": 1.715, "along c": 1.997}}, "ground_state": {"method": "r²SCAN+rVV10", "program": "dft", "energy_above_hull_meV_per_atom": 14, "magnetic_order": "none"}, "notes_on_the_results": {"notes": ["The electrons' response keeps r²SCAN's own gap, which is about 1.2 eV on its k-mesh, though a mesh can miss the band edges. The cell is clamped, as above its acoustic resonances, so the part that a piezoelectric strain adds is left out.", "The product n³r is largest for about the same light and field as r.", "The ratio of n³r to the clamped permittivity along the field is largest for about the same light and field as r.", "The remaining notes are on the crystal's structure and ground state.", "The crystal lies 14 meV per atom above another structure of this formula, one built by analogy with a form of RbTe, in space group Pbam."]}, "run_times": {"this_property": ["r²SCAN DFPT Raman tensors and χ⁽²⁾ with their ground state (12 atoms, 36 k-points, 175-point k-mesh for the density and further k-points of its own for the field's response): 3.3 min on 16 vCPUs (Intel Xeon).", "r²SCAN+rVV10 finite-difference Γ-point phonons with their ground state (12 atoms, 80 k-points): 70 s on 16 vCPUs (AMD EPYC).", "r²SCAN DFPT permittivity and Born charges with their ground state (12 atoms, 80 k-points, further k-points of its own for the field's response): 41 s on 16 vCPUs (AMD EPYC).", "Together these used 82 vCPU-minutes."]}}